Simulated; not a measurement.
{"material": "HfNI on ZrNBr", "family": "stacked monolayers of unlike semiconductors", "design": {"first": "ZrNBr", "second": "HfNI"}, "what": "The band offsets of one monolayer on another. The barrier for an electron is the second sheet's conduction edge less the first's, and for a hole the first's valence edge less the second's. Where a sheet's two faces are of different elements, the one named last faces the other sheet. A polar sheet's free structure may be given either way up. No sheet's stability was tested. Structures are Cartesian, in Å.", "method": "Each free sheet is relaxed in r²SCAN+rVV10 within its structure type, after a rough relaxation in PBEsol. Its band edges against the vacuum are HSE06's, with r²SCAN's shift by spin–orbit coupling. A slightly strained common cell, relaxed in r²SCAN+rVV10, adds the dipole that joining makes. It stands for a twisted or incommensurate stack, on which the spacing and binding depend. The sheets' mixing of states and screening of each other are left out, as are excitons, and an alloy is one ordered cell. All is in VASP, without spin polarisation.", "check_against_measurements": {"summary": "No barrier for electrons was scored against a measurement in this family. Five between dichalcogenides of Mo, W or Pt were missed by 0.07 eV on average (Baranowski 2017, Li 2021, Catanzaro 2023, Zhao 2024, Zhang 2025). The one that was found for another sheet, from MoS₂ into BN, is converted from two measurements for holes that disagree (Xing 2020, Huberich 2026), and the calculation is 1.3 eV under their mean. The barrier for holes failed its check, mostly through doubtful measurements that it missed by up to 2.8 eV, as from WSe₂ into SnS₂ (Zribi 2019). It was 0.4 to 0.5 eV too small into BN from three dichalcogenides (Ulstrup 2019, Sushko 2020, Magorrian 2022), and 0.4 too large from MoSe₂ into PbI₂ (Xiao 2020). From WS₂ into GaS it is 0.97 eV, against 0.58 for stoichiometric GaS and 0.92 for a sulphur-poor film (Lu 2021). The least change below is a guess from those misses. No binding energy was checked.", "properties": {"barrier for electrons": {"bar": "unchecked", "least_change_taken_as_resolved": "0.6 eV"}}, "failed": {"barrier for holes": "an error in a change of 1.12 eV, against a bar of 0.35 and 1.07 for predicting no change, mostly through three doubtful measurements among nine"}}, "caution": "Some of these results are doubtful; see the notes after them.", "first": {"name": "ZrNBr", "formula": "ZrNBr", "structure_type": "like β-ZrNCl", "edges_against_the_facing_vacuum_eV": {"r2SCAN": {"valence": -6.582, "conduction": -4.626}, "HSE06": {"valence": -6.989, "conduction": -4.391}, "HSE06_with_spin_orbit_shift": {"valence": -6.968, "conduction": -4.389}}, "edges_in_this_cell's_zone": ["0.15 Å⁻¹ from Γ", "K"], "gap_eV": 2.579, "least_direct_gap_eV": 3.064, "vacuum_rise_from_far_to_facing_side_eV": -0.0, "before_relaxing": {"symbols": ["Br", "Zr", "N", "N", "Zr", "Br"], "cell": [[3.62, 0.0, 0.0], [-1.81, 3.135012, 0.0], [0.0, 0.0, 20.678366]], "positions": [[1.81, 1.045004, 7.0], [0.0, 0.0, 9.039183], [-0.0, 2.090008, 9.489183], [0.0, 0.0, 11.189183], [-0.0, 2.090008, 11.639183], [1.81, 1.045004, 13.678366]]}, "relaxed": {"symbols": ["Br", "Zr", "N", "N", "Zr", "Br"], "cell": [[3.643729, 0.0, 0.0], [-1.821864, 3.155562, 0.0], [0.0, 0.0, 20.557215]], "positions": [[1.821864, 1.051854, 7.0], [0.0, -0.0, 8.977796], [0.0, 2.103708, 9.415787], [0.0, -0.0, 11.141428], [0.0, 2.103708, 11.579419], [1.821864, 1.051854, 13.557215]]}}, "second": {"name": "HfNI", "formula": "HfNI", "structure_type": "like β-ZrNCl", "edges_against_the_facing_vacuum_eV": {"r2SCAN": {"valence": -5.295, "conduction": -4.023}, "HSE06": {"valence": -5.589, "conduction": -3.805}, "HSE06_with_spin_orbit_shift": {"valence": -5.179, "conduction": -3.813}}, "edges_in_this_cell's_zone": ["Γ", "K"], "gap_eV": 1.367, "least_direct_gap_eV": 2.448, "vacuum_rise_from_far_to_facing_side_eV": 0.0, "before_relaxing": {"symbols": ["I", "Hf", "N", "N", "Hf", "I"], "cell": [[3.62, 0.0, 0.0], [-1.81, 3.135012, 0.0], [0.0, 0.0, 21.151908]], "positions": [[1.81, 1.045004, 7.0], [0.0, 0.0, 9.275954], [-0.0, 2.090008, 9.725954], [0.0, 0.0, 11.425954], [-0.0, 2.090008, 11.875954], [1.81, 1.045004, 14.151908]]}, "relaxed": {"symbols": ["I", "Hf", "N", "N", "Hf", "I"], "cell": [[3.686929, 0.0, 0.0], [-1.843465, 3.192975, 0.0], [0.0, 0.0, 20.91939]], "positions": [[1.843465, 1.064325, 7.0], [0.0, -0.0, 9.194117], [0.0, 2.12865, 9.592948], [0.0, -0.0, 11.326442], [0.0, 2.12865, 11.725273], [1.843465, 1.064325, 13.91939]]}}, "alignment": "type II, with electrons in ZrNBr and holes in HfNI, 0.78 eV apart", "barriers_from_first_into_second_eV": {"electron": 0.588, "hole": -1.801}, "stack": {"principal_strains": [[0.0059, 0.0059], [-0.0058, -0.0058]], "spacing_A": 3.671, "rigid_binding_meV_per_A2": 14.53, "rise_of_second_sheet_by_the_dipole_eV": 0.012, "before_relaxing": {"symbols": ["Br", "Zr", "N", "N", "Zr", "Br", "Br", "Zr", "N", "N", "Zr", "Br", "Br", "Zr", "N", "N", "Zr", "Br", "Br", "Zr", "N", "N", "Zr", "Br", "Br", "Zr", "N", "N", "Zr", "Br", "Br", "Zr", "N", "N", "Zr", "Br", "Br", "Zr", "N", "N", "Zr", "Br", "I", "Hf", "N", "N", "Hf", "I", "I", "Hf", "N", "N", "Hf", "I", "I", "Hf", "N", "N", "Hf", "I", "I", "Hf", "N", "N", "Hf", "I", "I", "Hf", "N", "N", "Hf", "I", "I", "Hf", "N", "N", "Hf", "I", "I", "Hf", "N", "N", "Hf", "I"], "cell": [[9.697718, 0.0, 0.0], [4.848857, 8.39847, 0.0], [0.0, 0.0, 30.986605]], "positions": [[10.390411, 7.598615, 7.0], [11.775799, 5.998907, 8.977796], [9.697717, 5.59898, 9.415787], [11.775799, 5.998907, 11.141428], [9.697717, 5.59898, 11.579419], [10.390411, 7.598615, 13.557215], [7.619635, 5.199052, 7.0], [9.005023, 3.599344, 8.977796], [6.926941, 3.199417, 9.415787], [9.005023, 3.599344, 11.141428], [6.926941, 3.199417, 11.579419], [7.619635, 5.199052, 13.557215], [4.848859, 2.799489, 7.0], [6.234247, 1.199781, 8.977796], [4.156165, 0.799854, 9.415787], [6.234247, 1.199781, 11.141428], [4.156165, 0.799854, 11.579419], [4.848859, 2.799489, 13.557215], [2.078082, 0.399926, 7.0], [8.312328, 7.198689, 8.977796], [6.234246, 6.798761, 9.415787], [8.312328, 7.198689, 11.141428], [6.234246, 6.798761, 11.579419], [2.078082, 0.399926, 13.557215], [4.156164, 6.398834, 7.0], [5.541552, 4.799126, 8.977796], [3.46347, 4.399198, 9.415787], [5.541552, 4.799126, 11.141428], [3.46347, 4.399198, 11.579419], [4.156164, 6.398834, 13.557215], [11.083106, 3.999271, 7.0], [2.770776, 2.399563, 8.977796], [10.390412, 1.999635, 9.415787], [2.770776, 2.399563, 11.141428], [10.390412, 1.999635, 11.579419], [11.083106, 3.999271, 13.557215], [8.31233, 1.599708, 7.0], [0.0, 0.0, 8.977796], [12.468493, 7.998543, 9.415787], [0.0, 0.0, 11.141428], [12.468493, 7.998543, 11.579419], [8.31233, 1.599708, 13.557215], [10.007716, 5.76898, 23.986605], [11.393105, 7.368689, 21.792488], [12.085799, 5.369053, 21.393657], [11.393105, 7.368689, 19.660163], [12.085799, 5.369053, 19.261332], [10.007716, 5.76898, 17.067215], [6.544246, 4.569199, 23.986605], [7.929634, 6.168907, 21.792488], [8.622329, 4.169271, 21.393657], [7.929634, 6.168907, 19.660163], [8.622329, 4.169271, 19.261332], [6.544246, 4.569199, 17.067215], [9.315023, 2.169636, 23.986605], [10.700411, 3.769344, 21.792488], [1.695388, 1.769709, 21.393657], [10.700411, 3.769344, 19.660163], [1.695388, 1.769709, 19.261332], [9.315023, 2.169636, 17.067215], [3.080775, 3.369417, 23.986605], [4.466164, 4.969126, 21.792488], [5.158858, 2.96949, 21.393657], [4.466164, 4.969126, 19.660163], [5.158858, 2.96949, 19.261332], [3.080775, 3.369417, 17.067215], [5.851552, 0.969854, 23.986605], [7.236941, 2.569563, 21.792488], [7.929635, 0.569927, 21.393657], [7.236941, 2.569563, 19.660163], [7.929635, 0.569927, 19.261332], [5.851552, 0.969854, 17.067215], [7.236939, 8.168543, 23.986605], [3.77347, 1.369781, 21.792488], [9.315022, 7.768616, 21.393657], [3.77347, 1.369781, 19.660163], [9.315022, 7.768616, 19.261332], [7.236939, 8.168543, 17.067215], [13.471187, 6.968761, 23.986605], [0.31, 0.17, 21.792488], [5.851552, 6.568834, 21.393657], [0.31, 0.17, 19.660163], [5.851552, 6.568834, 19.261332], [13.471187, 6.968761, 17.067215]]}, "relaxed": {"symbols": ["Br", "Zr", "N", "N", "Zr", "Br", "Br", "Zr", "N", "N", "Zr", "Br", "Br", "Zr", "N", "N", "Zr", "Br", "Br", "Zr", "N", "N", "Zr", "Br", "Br", "Zr", "N", "N", "Zr", "Br", "Br", "Zr", "N", "N", "Zr", "Br", "Br", "Zr", "N", "N", "Zr", "Br", "I", "Hf", "N", "N", "Hf", "I", "I", "Hf", "N", "N", "Hf", "I", "I", "Hf", "N", "N", "Hf", "I", "I", "Hf", "N", "N", "Hf", "I", "I", "Hf", "N", "N", "Hf", "I", "I", "Hf", "N", "N", "Hf", "I", "I", "Hf", "N", "N", "Hf", "I"], "cell": [[9.697718, 0.0, 0.0], [4.848857, 8.39847, 0.0], [0.0, 0.0, 31.149121]], "positions": [[10.389927, 7.598621, 7.000859], [11.775342, 5.997833, 8.974075], [9.697533, 5.598981, 9.40651], [11.775052, 5.997961, 11.129524], [9.69762, 5.598987, 11.562362], [10.389997, 7.597841, 13.540061], [7.619795, 5.198655, 7.000884], [9.004361, 3.600245, 8.974068], [6.926934, 3.198894, 9.406564], [9.004516, 3.599653, 11.129576], [6.92694, 3.1992, 11.560436], [7.624817, 5.201767, 13.535229], [4.848792, 2.799449, 7.000692], [6.233151, 1.199129, 8.974113], [4.155669, 0.800233, 9.406563], [6.233026, 1.199582, 11.128849], [4.156179, 0.799941, 11.560207], [4.850298, 2.799951, 13.541418], [2.078559, 0.399765, 7.0], [8.313573, 7.198904, 8.974012], [6.235065, 6.798961, 9.407299], [8.313559, 7.199242, 11.129241], [6.234836, 6.798478, 11.560755], [2.075022, 0.406032, 13.526433], [4.155795, 6.398457, 7.000034], [5.542723, 4.798426, 8.97415], [3.463983, 4.399566, 9.406548], [5.542634, 4.797689, 11.128823], [3.463626, 4.399251, 11.560578], [4.159875, 6.393468, 13.526139], [11.083351, 3.999707, 7.000808], [2.770724, 2.400954, 8.974163], [10.389978, 2.000322, 9.407259], [2.771444, 2.400934, 11.129045], [10.390211, 2.000398, 11.562088], [11.081501, 3.999579, 13.54099], [8.312132, 1.600272, 7.000007], [-6.1e-05, 0.000126, 8.973329], [12.468091, 7.997751, 9.407288], [-0.000413, 0.000201, 11.129601], [12.467753, 7.998071, 11.561862], [8.306991, 1.595962, 13.534567], [10.007764, 5.769049, 24.149116], [11.392988, 7.368834, 21.950436], [12.085936, 5.36949, 21.545811], [11.391615, 7.368794, 19.809447], [12.085425, 5.369366, 19.405162], [10.006746, 5.768086, 17.198857], [6.54433, 4.569048, 24.148853], [7.929918, 6.168779, 21.950422], [8.622198, 4.168865, 21.545641], [7.930969, 6.167331, 19.809694], [8.62273, 4.169064, 19.404811], [6.539383, 4.566595, 17.205382], [9.314986, 2.169543, 24.148998], [10.700166, 3.769399, 21.950558], [1.695219, 1.769812, 21.54561], [10.701023, 3.770199, 19.809563], [1.695498, 1.770125, 19.405251], [9.320303, 2.172166, 17.206682], [3.080459, 3.369629, 24.148796], [4.466031, 4.968864, 21.950172], [5.158588, 2.969517, 21.5451], [4.465527, 4.968778, 19.808984], [5.158803, 2.969527, 19.403625], [3.081124, 3.36937, 17.200446], [5.851683, 0.969794, 24.148892], [7.236761, 2.569375, 21.950286], [7.929454, 0.569905, 21.545604], [7.237191, 2.569385, 19.809252], [7.929732, 0.569807, 19.40495], [5.852394, 0.971161, 17.199227], [7.236975, 8.168686, 24.149003], [3.773582, 1.369922, 21.950338], [9.314901, 7.769002, 21.545804], [3.774072, 1.369849, 19.809145], [9.315082, 7.768308, 19.404683], [7.239438, 8.163308, 17.214973], [13.471454, 6.968732, 24.149121], [0.309906, 0.169998, 21.950408], [5.851604, 6.568645, 21.545554], [0.310073, 0.170454, 19.809632], [5.851966, 6.568757, 19.405969], [13.468107, 6.974028, 17.215269]]}}, "notes_on_the_results": {"warnings": ["One barrier is too near zero for this method to settle the type of alignment."]}, "run_times": ["r²SCAN+rVV10 relaxation of a free sheet in VASP, on 9×9 k-points, 2 runs (6 atoms): 476 to 498 s each on 16 vCPUs (Intel Xeon).", "r²SCAN and HSE06 bands of a free sheet in VASP, on 18×18 k-points (6 atoms): 741 s on 16 vCPUs (Intel Xeon).", "r²SCAN bands of a free sheet with spin–orbit coupling in VASP, on 36×36 k-points (6 atoms): 809 s on 16 vCPUs (AMD EPYC).", "r²SCAN and HSE06 bands of a free sheet in VASP, on 12×12 k-points (6 atoms): 1,284 s on 16 vCPUs (AMD EPYC).", "r²SCAN bands of a free sheet with spin–orbit coupling in VASP, on 24×24 k-points (6 atoms): 400 s on 16 vCPUs (AMD EPYC).", "r²SCAN+rVV10 search for the stack's spacing in VASP, on 3×3 k-points (84 atoms): 2,372 s on 16 vCPUs (AMD EPYC).", "r²SCAN+rVV10 relaxation of the stack in VASP, on 3×3 k-points (84 atoms): 2,562 s on 16 vCPUs (AMD EPYC).", "r²SCAN+rVV10 energy and dipole of the stack in VASP, on 3×3 k-points (84 atoms): 1,990 s on 16 vCPUs (Intel Xeon).", "r²SCAN+rVV10 energy and dipole of the stack's lower sheet in VASP, on 3×3 k-points (42 atoms): 1,056 s on 16 vCPUs (Intel Xeon).", "r²SCAN+rVV10 energy and dipole of the stack's upper sheet in VASP, on 3×3 k-points (42 atoms): 1,251 s on 16 vCPUs (Intel Xeon)."]}